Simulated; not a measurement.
{"formula": "YZrN2", "space_group": "P4/mmm", "property": "relaxed structure and formation energy", "method": {"name": "r²SCAN", "program": "dft", "known_error": "On compounds other than oxides and halides in our tests, it missed measured formation enthalpies by 0.06 eV per atom and volumes by 1.6% on average. Its competing phases and elements may have used any of our builds. Put on one zero, their energies agreed within 0.13 meV per atom in nine of ten, but about one magnetic run in fifty ended in another state."}, "notes": ["A learned potential took the relaxation's first steps, and DFT finished it. No distortion of lower symmetry was looked for, except any that an order of spins or orbitals brings, so the crystal may be unstable against one.", "The hull is built from a list of measured and predicted phases of these elements, in the same method. Most of those were relaxed by a learned potential and then loosely by DFT, which in a few left the potential's cell as it was.", "In our tests the cohesive energies of 22 transition metals missed by 0.4 eV per atom on average, and a compound carries its elements' errors in proportion.", "The states at the Fermi level are averaged over about 0.1 eV.", "A label such as N1 counts that element's sites, in the structure's order.", "The formation energy is relative to hcp Y (ferromagnetic in r²SCAN, unlike the real metal; the moments lower that metal by about 40 meV per Y atom), ω-Zr (lower in r²SCAN than its usual form) and N₂ molecules."], "structure": {"cell": {"a": 3.345, "c": 4.716}, "sites": [["Y", "1a", 0, 0, 0], ["Zr", "1d", 0.5, 0.5, 0.5], ["N", "1b", 0, 0, 0.5], ["N", "1c", 0.5, 0.5, 0]], "relaxed_in": "r²SCAN", "before_relaxation": {"source": "a calculated one from the Open Quantum Materials Database", "space_group": "P4/mmm", "cell": {"a": 3.353, "c": 4.721}, "sites": [["Y", "1a", 0, 0, 0], ["Zr", "1d", 0.5, 0.5, 0.5], ["N", "1b", 0, 0, 0.5], ["N", "1c", 0.5, 0.5, 0]]}}, "values": {"formation_energy_eV_per_atom": -1.915, "energy_above_hull_meV_per_atom": 59, "cohesive_energy_eV_per_atom": 6.76, "band_gap_eV": 0.0, "states_at_fermi_level_per_eV_per_atom": 0.21, "unenhanced_sommerfeld_coefficient_mJ_per_K2_per_mol_of_atoms": 0.51, "density_g_per_cm3": 6.55, "volume_Å3_per_atom": 13.19, "magnetic_order": "none", "dimensions_of_bonding": 3, "is_polar": false, "nearest_neighbours_Å": {"Y–N": 2.36, "Zr–N": 2.36}, "neighbours": {"Y": "6 N (2 at 2.36 and 4 at 2.37 Å), 8 Zr at 3.34 Å and 4 Y at 3.34 Å [YN₆ octahedron]", "Zr": "6 N (2 at 2.36 and 4 at 2.37 Å), 8 Y at 3.34 Å and 4 Zr at 3.34 Å [ZrN₆ octahedron]", "N1": "2 Y at 2.36 Å and 4 Zr at 2.37 Å", "N2": "2 Zr at 2.36 Å and 4 Y at 2.37 Å"}, "lowest_mixture_of_other_formulas": [{"formula": "Y5Zr3N8", "space_group": "R-3m", "share_of_atoms": 0.8, "formation_energy_eV_per_atom": -1.971, "structure_is_from": "Alexandria"}, {"formula": "ZrN", "space_group": "P6_3/mmc", "share_of_atoms": 0.2, "formation_energy_eV_per_atom": -1.953, "structure_is_from": "our own calculations"}], "energy_above_that_mixture_meV_per_atom": 52}, "notes_on_the_results": {"notes": ["Through its 6 N, Y shares edges with 4 Y and 8 Zr, and corners with 6 Y (Y–N–Y 180°). Through its 6 N, Zr shares edges with 8 Y and 4 Zr, and corners with 6 Zr (Zr–N–Zr 180°).", "The crystal lies 59 meV per atom above another structure of this formula, one from Alexandria in space group R-3m. That structure has a formation energy of −1.974 eV per atom and 13.2 Å³ per atom, and is listed with 4 atoms in its primitive cell. On its own mesh of k-points, that structure's gap is zero in r²SCAN.", "The ZrN in the mixture lies 16 meV per atom below a measured form, which is in space group Fm-3m (COD 1538058).", "No lower state came from starting with parallel spins."]}, "run_times": {"relaxation_and_ground_state": ["The learned potential PET-MAD, first guess at the structure, which DFT may not use (4 atoms): 15 s on 4 vCPUs (AMD EPYC).", "r²SCAN single point, 4 runs (4 atoms): from 6 s (576 k-points, light settings) to 8 s (576 k-points, spin-polarised, light settings) on 4 vCPUs (AMD EPYC), summing to 28 s.", "r²SCAN relaxation (4 atoms, 720 k-points, 4 steps): 10 s on 4 vCPUs (AMD EPYC).", "r²SCAN relaxation (4 atoms, 3,920 k-points, 5 steps): 12 s on 16 vCPUs (AMD EPYC).", "r²SCAN single point with band energies (4 atoms, 810 k-points, bands at 364 k-points): 10 s on 4 vCPUs (AMD EPYC).", "Together these used 7.4 vCPU-minutes."]}}